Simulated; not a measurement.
{"formula": "Al2Ti7O15", "space_group": "C2/m", "property": "vacancy", "of": {"defect": "Ti vacancy", "charge": 0}, "method": {"name": "r²SCAN+U (U = 1.4 eV on Ti) supercell, relaxed in a fixed cell", "program": "dft"}, "notes": ["Those differ slightly, which adds to the error of any difference between the runs, and can by itself fail a check.", "An element's sites are numbered in the order in which the structure lists them.", "The remaining notes are on the crystal's structure and ground state.", "r²SCAN+U can choose the wrong magnetic order, or give one to a crystal that really has none.", "A U can give moments to a compound with one d electron that really has none, as it does the metal SrVO₃, and VO₂, whose ions really pair."], "caution": "The crystal's structure or ground state is in some doubt; see the notes after the results.", "values": {"formation_energy_with_its_atom_put_in_its_element_eV": null, "element_as": null, "change_of_net_moment_muB": null}, "structure": {"cell": {"a": 18.06, "b": 2.984, "c": 9.484, "beta": 98.8}, "sites": [["Al", "4i", 0.1586, 0, 0.723], ["Ti", "2a", 0, 0, 0], ["Ti", "4i", 0.1884, 0, 0.3843], ["Ti", "4i", 0.3219, 0, 0.9525], ["Ti", "4i", 0.4907, 0, 0.6511], ["O", "2c", 0, 0, 0.5], ["O", "4i", 0.0074, 0, 0.2121], ["O", "4i", 0.1878, 0, 0.1869], ["O", "4i", 0.2003, 0, 0.9072], ["O", "4i", 0.2259, 0, 0.6017], ["O", "4i", 0.3829, 0, 0.6076], ["O", "4i", 0.3924, 0, 0.3047], ["O", "4i", 0.4255, 0, 0.9907]], "relaxed_in": "r²SCAN+U (U = 1.4 eV on Ti)", "starting_structure": "a measured one from the Crystallography Open Database"}, "ground_state": {"method": "r²SCAN+U", "program": "dft", "energy_above_hull_meV_per_atom": 13, "magnetic_order": "antiferromagnetic", "kind_of_order_is_decided_in_this_method": false}, "notes_on_the_results": {"notes": ["Its energy isn't settled. The crystal itself has a lower form, into which the defect lets it relax. With the atom put back, the supercell of 144 atoms relaxes to 5 meV per atom under the crystal, or 0.67 eV in all. There Ti has moved furthest, by 0.12 Å, and to within 0.1 Å the space group is Cm. In a metal, so small a gain may come from the sampling of k-points. It changes the moments of atoms over 5.1 Å away by up to 0.4 μB, so the supercell has left the crystal's magnetic state. In a supercell of 144 atoms that repeats every 9.0 Å, the calculation gave 2.95 eV for the vacancy on Ti2, against Ti's fitted energy. The vacancy is set against the supercell relaxed without it, which lies 0.67 eV under the undistorted crystal. The cell's net moment changed by 3.99 μB. A lone vacancy's energy in this crystal may be very different, so nothing here counts as a value. A learned potential (PET-OMat) gave DFT its first guess.", "The remaining notes are on the crystal's structure and ground state.", "The magnetic order is undecided, since the lowest states are too close to rank with confidence.", "The crystal comes out as a metal with its U, which suits insulators: a U favours moments, and an order of charges or orbitals that would open a gap can be missed."]}, "run_times": {"this_property": ["Choice of a supercell: 1 s on 16 vCPUs (Intel Xeon).", "The learned potential PET-OMat, relaxations of a supercell with a vacancy (143 atoms, 4 defect positions): 3.0 min on 16 vCPUs (AMD EPYC).", "r²SCAN+U relaxation in a fixed cell, 5 runs (12 k-points, spin-polarised): from 18 min (143 atoms, 14 steps) to 33 min (143 atoms, 27 steps) on 16 vCPUs (AMD EPYC), summing to 2.1 h.", "r²SCAN+U relaxation in a fixed cell, 2 runs (143 atoms, 12 k-points, spin-polarised): 2.8 h (24 steps) and 3.8 h (32 steps) on 32 vCPUs (AMD EPYC).", "r²SCAN+U single point, 4 runs (spin-polarised): from 59 s (48 atoms, 36 k-points) to 6.6 min (48 atoms, 324 k-points) on 16 vCPUs (AMD EPYC), summing to 18 min.", "r²SCAN+U single point, 5 runs (108 k-points, spin-polarised): from 16 min to 47 min (both of those: 143 atoms) on 32 vCPUs, summing to 2.0 h.", "Together these used 314 vCPU-hours.", "Its runs, timed or not, include those on the perfect crystal, but not any shared ones behind its element's energy."]}}